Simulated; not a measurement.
{"guest": "W", "face": "CoSi(100)", "about": "W in place of Co, from the face inwards. That bears on whether it gathers at the face of a growing film of CoSi, or is buried in it. The face was cut from the crystal with a = 4.42 Å, with Co and Si outermost. In r²SCAN+rVV10 a thinner clean slab has a lower magnetic state, which isn't used.", "method": "Plane-wave PAW DFT in VASP 6.6.1, with its usual datasets at 450 eV. rev-vdW-DF2 made the structures, from the proposals of the learned potential PET-MAD. RPBE, BEEF-vdW and r²SCAN+rVV10 are single points on those, with all lengths scaled to each one's own lattice. The face is an ideal one, in a small cell with no other defect, and energies are electronic unless they say otherwise. The slab is Co40Si40, 9.7 Å thick with its lowest 24 atoms held, in a cell of 0.78 nm² by 23.3 Å. Its k-mesh is 3×3 for structures and 4×4 shifted for energies, which are extrapolated from a Gaussian smearing of 0.2 eV, and have a dipole correction. The slab's runs have no spin, and each state was tested for a magnet from one start in rev-vdW-DF2. Against rev-vdW-DF2's, lengths are +0.9% in RPBE, +0.3% in BEEF-vdW, -0.9% in r²SCAN+rVV10. The guest is counted from solid W, and the atom that it replaces from ferromagnetic solid Co, which needn't be in equilibrium with this compound.", "search": "One Co atom was replaced in each of 4 of its planes. At each site, PET-MAD relaxed 32 starts up to 1.5 Å off the site, and DFT the lowest one or two that stayed within 2.4 Å of it and left the other atoms on theirs. Any structure in which whole planes of the film had slid was set aside, even if lower, since these values are for the unfaulted film. The guest may be lower between the atoms, on top of the face, or where a neighbour has filled the site, none of which is sought here, and nor is any barrier.", "known_errors": ["Our check against measurements, mostly quoted ones, had only lone atoms in pure metals, with no halogen and only two on a lattice site. It added the interstitials' zero-point energies. For the deepest H's energy against the enthalpy of solution in the bulk, in 14 cases (H), rev-vdW-DF2 was off by a mean 0.11 eV (24% of their mean size), and by 21% in the changes between them, which met our mark. The first figure is 42% in RPBE, 52% in BEEF-vdW and 23% in r²SCAN+rVV10. For the face's state against the deepest, beside the enthalpy of segregation, in 15 cases (C, S, Si and H), rev-vdW-DF2 was off by a mean 0.29 eV (23% of their mean size), and by 56% in the changes between them, which missed our mark. The first figure is 25% in RPBE, 25% in BEEF-vdW and 30% in r²SCAN+rVV10. Those on a lattice site were off by 0.70 eV (50%) and 0.75 eV (79%), against measurements that we had marked beforehand as weak.", "In random samples, the differences between a case's states and tops moved by a mean 0.01 eV (1% of their mean size) and at most 0.10 eV, in 174 cases, with two more k-points each way in rev-vdW-DF2. Lone atoms' formation energies then moved by a mean 0.01 eV (1% of their mean size) and at most 0.14 eV, in 171 cases. The Bader charges' grid wasn't tested.", "Our DFT code, a second code with its own datasets, differed on the energies between states and tops by a mean 0.02 eV (1% of their mean size) and at most 0.14 eV, in 122 cases, and in r²SCAN+rVV10 by a mean 0.02 eV (1% of their mean size) and at most 0.15 eV, in 122 cases. It didn't repeat the formation energies.", "On lattice sites, a larger slab moved those differences in rev-vdW-DF2 by a mean 0.11 eV (13% of their mean size) and at most 0.53 eV, in 18 cases, and the formation energies by a mean 0.09 eV (5% of their mean size) and at most 0.59 eV, in 20 cases.", "Between the atoms, a larger slab moved those differences in rev-vdW-DF2 by a mean 0.08 eV (4% of their mean size) and at most 0.37 eV, in 9 cases, and the formation energies by a mean 0.05 eV (4% of their mean size) and at most 0.20 eV, in 9 cases.", "With three times the starts, on the same potential, 1 of 119 states and 1 of 15 tops were new or over 0.05 eV lower."], "sites": [{"site_under_the_outermost_atoms_Å": 0.1, "the_guest_lies": "in the site", "formation_energy_eV": {"rev-vdW-DF2": 2.15, "RPBE": 2.06, "BEEF-vdW": 2.06, "r²SCAN+rVV10": 1.99, "range": "0.16 eV, 8% of their mean size", "signs": "agree"}, "energy_over_that_at_4.3_Å_eV": {"rev-vdW-DF2": -0.29, "RPBE": -0.24, "BEEF-vdW": -0.3, "r²SCAN+rVV10": -0.56, "range": "0.32 eV, 92% of their mean size", "signs": "agree"}, "in_rev-vdW-DF2": {"move_off_the_site_Å": 0.38, "height_over_the_clean_face's_outermost_atoms_Å": 0.32, "nearest_neighbours_Å": {"Si": [2.43, 2.47, 2.47, 2.49, 2.57], "Co": [2.84, 2.88, 2.93]}, "bader_charge_e": -0.02, "largest_move_of_a_film_atom_Å": 0.13, "it_and_its_neighbours_Å": "W 0.00 0.00 0.32; Si -2.22 -0.11 -0.66; Si 0.86 2.30 0.04; Si 2.25 -0.09 -0.69; Si 0.84 -2.32 0.03; Si 0.04 -0.90 -2.09; Co -1.35 2.19 -0.88; Co 0.90 1.26 -2.11; Co -1.37 -2.30 -0.87"}}, {"site_under_the_outermost_atoms_Å": 0.9, "the_guest_lies": "in the site", "formation_energy_eV": {"rev-vdW-DF2": 1.53, "RPBE": 1.5, "BEEF-vdW": 1.56, "r²SCAN+rVV10": 1.47, "range": "0.09 eV, 6% of their mean size", "signs": "agree"}, "energy_over_that_at_4.3_Å_eV": {"rev-vdW-DF2": -0.9, "RPBE": -0.8, "BEEF-vdW": -0.81, "r²SCAN+rVV10": -1.08, "range": "0.28 eV, 31% of their mean size", "signs": "agree"}, "in_rev-vdW-DF2": {"move_off_the_site_Å": 0.27, "height_over_the_clean_face's_outermost_atoms_Å": -0.63, "nearest_neighbours_Å": {"Si": [2.47, 2.49, 2.5, 2.51, 2.53, 2.59], "Co": [2.68, 2.7, 2.76, 2.81, 2.97]}, "bader_charge_e": 0.24, "largest_move_of_a_film_atom_Å": 0.39, "it_and_its_neighbours_Å": "W 0.00 0.00 -0.63; Si -0.71 2.37 -0.53; Si 2.38 -0.05 0.08; Si 1.50 1.26 -2.19; Si -2.35 -0.35 0.20; Si 0.08 -0.99 -2.96; Si -0.87 -2.43 -0.43; Co 1.39 -2.24 -0.11; Co 1.52 2.16 -0.07; Co -2.06 -1.07 -2.13; Co -0.81 1.18 -3.05; Co 2.35 -0.99 -2.15"}}, {"site_under_the_outermost_atoms_Å": 3.0, "the_guest_lies": "in the site", "formation_energy_eV": {"rev-vdW-DF2": 2.19, "RPBE": 2.07, "BEEF-vdW": 2.13, "r²SCAN+rVV10": 2.28, "range": "0.21 eV, 10% of their mean size", "signs": "agree"}, "energy_over_that_at_4.3_Å_eV": {"rev-vdW-DF2": -0.25, "RPBE": -0.23, "BEEF-vdW": -0.24, "r²SCAN+rVV10": -0.27, "range": "0.04 eV, 16% of their mean size", "signs": "agree"}, "in_rev-vdW-DF2": {"move_off_the_site_Å": 0.07, "height_over_the_clean_face's_outermost_atoms_Å": -2.99, "nearest_neighbours_Å": {"Si": [2.39, 2.45, 2.46, 2.46, 2.54, 2.55, 2.73], "Co": [2.67, 2.68, 2.7, 2.75, 2.77, 2.8]}, "bader_charge_e": 0.07, "largest_move_of_a_film_atom_Å": 0.21, "it_and_its_neighbours_Å": "W 0.00 0.00 -2.99; Si -1.36 -1.37 -4.41; Si -2.27 0.11 -2.08; Si 0.11 0.93 -5.26; Si 0.97 -2.26 -2.92; Si 2.38 0.10 -2.10; Si 0.98 2.35 -2.94; Co -1.22 -2.20 -2.08; Co 0.94 -1.26 -0.81; Co -1.22 2.24 -2.12; Si 0.07 0.95 -0.44; Co -2.20 0.99 -4.32; Co 1.01 -1.27 -5.24; Co 2.25 0.96 -4.34"}}, {"site_under_the_outermost_atoms_Å": 4.3, "the_guest_lies": "in the site", "formation_energy_eV": {"rev-vdW-DF2": 2.44, "RPBE": 2.3, "BEEF-vdW": 2.36, "r²SCAN+rVV10": 2.55, "range": "0.25 eV, 10% of their mean size", "signs": "agree"}, "in_rev-vdW-DF2": {"move_off_the_site_Å": 0.1, "height_over_the_clean_face's_outermost_atoms_Å": -4.25, "nearest_neighbours_Å": {"Si": [2.39, 2.43, 2.43, 2.45, 2.54, 2.54, 2.57], "Co": [2.72, 2.74, 2.74, 2.75, 2.77, 2.78]}, "bader_charge_e": -0.03, "largest_move_of_a_film_atom_Å": 0.18, "it_and_its_neighbours_Å": "W 0.00 0.00 -4.25; Si -1.37 1.36 -2.85; Si -2.23 -0.11 -5.21; Si 0.95 2.24 -4.38; Si 0.10 -0.94 -1.99; Si 2.35 -0.10 -5.20; Si 0.94 -2.36 -4.36; Si 0.08 -0.93 -6.65; Co 1.01 1.27 -2.06; Co -1.25 2.21 -5.28; Co -2.22 -1.01 -3.00; Co 2.23 -0.98 -2.97; Co -1.27 -2.25 -5.24; Co 0.98 1.27 -6.52"}}], "doubts": ["Some of these results are doubtful; see the notes after them."], "notes_on_the_results": {"doubts": ["The clean slab may be a magnet, as its test with spin gave no usable energy."]}, "run_times": ["rev-vdW-DF2 single points on a crystal at several volumes in VASP, 3 runs (1 to 8 atoms): 403 to 525 s each on 16 vCPUs (AMD EPYC).", "RPBE single points on a crystal at several volumes in VASP, 3 runs (1 to 8 atoms): 21 to 93 s each on 16 vCPUs (AMD EPYC).", "BEEF-vdW single points on a crystal at several volumes in VASP, 3 runs (1 to 8 atoms): 228 to 598 s each on 16 vCPUs (AMD EPYC, Intel Xeon).", "r²SCAN+rVV10 single points on a crystal at several volumes in VASP, 3 runs (1 to 8 atoms): 94 to 354 s each on 16 vCPUs (AMD EPYC).", "a search with the learned potential PET-MAD, 5 runs (80 atoms): 71 to 114 s each on 16 vCPUs (AMD EPYC, Intel Xeon).", "rev-vdW-DF2 relaxation of a slab in VASP, with the learned potential PET-MAD choosing the steps, 6 runs (80 atoms): 707 to 1,400 s each on 16 vCPUs (AMD EPYC).", "rev-vdW-DF2 single point on a slab in VASP, with Bader's charges by critic2, 5 runs (80 atoms): 704 to 1,175 s each on 16 vCPUs (AMD EPYC).", "RPBE, BEEF-vdW and r²SCAN+rVV10 single points on a slab in VASP, 5 runs (80 atoms): 2,099 to 4,418 s each on 16 vCPUs (AMD EPYC).", "rev-vdW-DF2 test for spin in VASP, 5 runs (80 atoms): 2,331 to 7,568 s each on 16 vCPUs (AMD EPYC)."]}